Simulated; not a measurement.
{"material": "amorphous Si₃₉B₂₆Zn₂₃Na₁₂ oxide", "family": "silicate glasses and oxynitrides", "design": {"base": "Si", "second": "Zn", "second_percent": 23, "third": "Na", "third_percent": 12, "fourth": "B", "fourth_percent": 26, "nitrogen": 0}, "nominal_atomic_percent": {"B": 10.57, "Na": 4.88, "O": 59.35, "Si": 15.85, "Zn": 9.35}, "method": "One cell of this glass, which learned potentials quenched from the melt and DFT then relaxed. One cell's values scatter about the glass's. Springs kept the hot anions from pairing. So fast a quench leaves more disorder than a real glass has, and the composition may really crystallise or unmix. VASP then calculated the cells in r²SCAN+rVV10 at one k-point, without spin. A cell counts as relaxed if no force is over 0.15 eV/Å. A learned potential proposes how the ions follow a strain or a field, and directions in which it slides are pinned. That can leave one cell's modulus a fifth too high. The moduli are Voigt's averages, an upper bound. Neighbours are counted within 1.32 times the cation's usual distance to its three nearest anions, and their means are over the cations. The mean bond length averages each kind of bond's median. The formation energy is from the elements' crystals and molecules, whose runs had their own cutoff and k-meshes, with no correction. The electrons' responses are plain r²SCAN's. The spectrum is of independent electrons on a finer mesh, with the empty bands raised by HSE06's shift. Tauc's line is fitted where α is 30,000 to 200,000 per cm, and no gap is given where it ends well below the cells' lowest transitions. The index is at 633 nm, from ε∞ in a finite field, with that spectrum's dispersion.", "check_against_measurements": {"summary": "Against measurements on dense films and bulk glasses of oxides and oxynitrides, this method's mean error, and its root-mean-square error in a change, were: density 1% low and 5% (45 cases); Young's modulus 18% low and 21% (29 cases); index 1% high and 3% (34 cases); dielectric constant κ 3% low and 37% (76 cases); Tauc gap 13% low and 23% (31 cases, and 1 with no value). Over amorphous materials of all sorts, they were 1% high and 2% for 50 bond lengths, and 1% high and 13% for 53 coordination numbers. No formation energy or thermal conductivity was compared.", "properties": {"density": {"bar": "met", "least_change_taken_as_resolved": "12%"}, "Young's modulus": {"bar": "missed, with an error in a change of 21% (23% among films), against a bar of 11% and 64% for predicting no change", "least_change_taken_as_resolved": "26%"}, "refractive index": {"bar": "missed, with an error in a change of 4.1% among films, against a bar of 3.5% and 19% for predicting no change", "least_change_taken_as_resolved": "7%"}, "dielectric constant κ": {"bar": "missed, with an error in a change of 37% (45% among films), against a bar of 15% and 90% for predicting no change", "least_change_taken_as_resolved": "57%"}, "Tauc gap": {"bar": "missed, with an error in a change of 23%, against a bar of 9% and 39% for predicting no change", "least_change_taken_as_resolved": "26%"}, "mean bond length": {"bar": "missed, with an error in a change of 2.7% among films, against a bar of 2% and 22% for predicting no change", "least_change_taken_as_resolved": "4%"}, "mean coordination number": {"bar": "missed, with an error in a change of 13% (15% among films), against a bar of 10% and 69% for predicting no change", "least_change_taken_as_resolved": "17%"}}}, "atoms_in_the_cell": {"B": 11, "Na": 5, "O": 60, "Si": 16, "Zn": 9}, "density_g_per_cm3": 2.911, "youngs_modulus_gpa": 61.011, "mean_coordination": 3.927, "mean_bond_length_angstrom": 1.799, "formation_energy_ev_per_atom": -2.525, "bulk_modulus_gpa": 47.164, "shear_modulus_gpa": 23.751, "failures": [], "structure_from_the_learned_potential": {"cubic_cell_side_angstrom": 10.867, "positions_angstrom": {"B": [[0.698, 10.057, 6.86], [2.927, 4.203, 6.429], [3.864, 10.022, 6.895], [6.701, 8.028, 4.262], [5.373, 8.379, 6.404], [0.001, 10.443, 1.851], [3.486, 3.896, 8.711], [9.9, 4.768, 7.608], [7.759, 8.164, 9.43], [6.969, 1.153, 8.184], [2.085, 7.576, 3.76]], "Na": [[8.595, 10.395, 3.842], [2.99, 5.831, 1.137], [10.187, 7.675, 5.81], [0.282, 5.129, 4.676], [8.794, 2.8, 9.949]], "O": [[6.551, 10.701, 1.152], [8.793, 2.55, 3.222], [2.403, 9.001, 3.643], [9.443, 5.288, 2.926], [2.467, 8.722, 9.359], [9.296, 3.517, 7.24], [3.881, 10.784, 8.025], [6.485, 3.762, 3.286], [4.149, 6.688, 10.003], [0.774, 9.713, 5.55], [0.456, 8.995, 7.684], [6.994, 7.089, 9.536], [0.663, 6.893, 9.263], [0.919, 0.476, 7.252], [7.085, 4.814, 6.612], [3.858, 4.159, 3.112], [4.606, 3.657, 9.362], [3.901, 0.519, 10.586], [3.618, 10.671, 5.727], [7.138, 8.761, 3.262], [4.029, 8.635, 6.857], [6.215, 9.383, 6.892], [9.644, 10.428, 1.226], [2.461, 2.804, 0.777], [8.284, 8.689, 8.28], [9.865, 6.426, 0.398], [6.126, 0.669, 9.146], [7.488, 2.538, 5.468], [1.009, 4.848, 10.832], [1.162, 0.106, 1.371], [8.83, 4.09, 1.011], [0.293, 3.303, 2.558], [7.056, 2.536, 8.073], [5.461, 8.377, 4.88], [3.214, 6.738, 3.467], [1.734, 0.802, 4.005], [10.865, 9.235, 10.228], [5.727, 6.997, 6.864], [4.997, 9.156, 9.794], [3.351, 8.429, 0.951], [3.487, 4.811, 7.592], [4.32, 0.014, 2.635], [6.612, 1.104, 3.495], [5.239, 2.256, 1.619], [7.474, 6.611, 1.454], [7.305, 6.884, 4.798], [8.223, 8.915, 10.58], [0.188, 2.376, 10.19], [9.871, 4.884, 9.035], [2.253, 3.412, 9.054], [10.368, 5.605, 6.743], [0.914, 7.167, 4.093], [8.724, 9.413, 5.787], [2.779, 2.914, 6.425], [10.795, 9.951, 3.138], [7.755, 0.403, 7.39], [2.607, 5.033, 5.361], [5.228, 4.829, 1.052], [5.123, 5.425, 4.92], [9.309, 0.408, 9.554]], "Si": [[0.896, 8.469, 9.144], [3.688, 5.372, 4.206], [4.758, 10.711, 9.391], [9.474, 10.031, 10.509], [7.751, 3.344, 6.837], [7.811, 9.656, 7.028], [7.319, 2.509, 3.883], [6.376, 5.969, 5.761], [5.229, 3.808, 2.252], [1.247, 10.124, 4.077], [8.809, 5.751, 1.448], [5.71, 0.703, 2.159], [10.746, 5.757, 10.076], [1.447, 3.3, 10.471], [9.643, 3.695, 2.431], [3.73, 8.24, 10.285]], "Zn": [[3.029, 10.308, 1.205], [0.085, 1.107, 8.824], [7.214, 8.866, 1.404], [4.259, 9.719, 4.144], [2.312, 1.254, 5.861], [4.21, 2.427, 10.743], [4.539, 6.415, 8.197], [6.119, 6.149, 0.053], [1.531, 1.893, 2.296]]}}, "structure_relaxed_by_dft": {"cubic_cell_side_angstrom": 10.838, "positions_angstrom": {"B": [[0.69, 10.081, 6.837], [2.937, 4.15, 6.404], [3.806, 9.901, 6.956], [6.641, 7.97, 4.249], [5.381, 8.295, 6.435], [0.012, 10.473, 1.815], [3.433, 3.926, 8.662], [9.928, 4.758, 7.598], [7.808, 8.134, 9.371], [6.991, 1.122, 8.164], [2.065, 7.552, 3.78]], "Na": [[8.557, 10.295, 3.729], [3.013, 5.765, 1.141], [10.172, 7.666, 5.815], [0.26, 5.107, 4.626], [8.768, 2.834, 9.919]], "O": [[6.525, 10.625, 1.136], [8.802, 2.546, 3.17], [2.389, 8.979, 3.666], [9.374, 5.304, 2.915], [2.476, 8.715, 9.408], [9.339, 3.486, 7.243], [3.872, 10.68, 8.061], [6.481, 3.738, 3.291], [4.126, 6.667, 9.94], [0.673, 9.757, 5.519], [0.549, 8.991, 7.648], [7.085, 7.034, 9.468], [0.643, 6.93, 9.26], [0.906, 0.528, 7.244], [7.125, 4.764, 6.582], [3.878, 4.163, 3.046], [4.566, 3.659, 9.277], [3.909, 0.524, 10.583], [3.527, 10.508, 5.774], [7.018, 8.717, 3.232], [3.997, 8.489, 6.936], [6.173, 9.318, 6.955], [9.619, 10.49, 1.201], [2.478, 2.85, 0.779], [8.347, 8.676, 8.224], [9.815, 6.457, 0.412], [6.135, 0.646, 9.121], [7.552, 2.502, 5.444], [1.003, 4.884, 10.837], [1.184, 0.159, 1.347], [8.795, 4.113, 0.981], [0.318, 3.372, 2.547], [7.094, 2.508, 8.058], [5.422, 8.333, 4.926], [3.198, 6.704, 3.508], [1.757, 0.823, 4.004], [10.828, 9.318, 10.166], [5.734, 6.929, 6.895], [5.021, 9.112, 9.851], [3.367, 8.388, 1.021], [3.373, 4.875, 7.551], [4.316, 0.025, 2.667], [6.635, 1.079, 3.474], [5.256, 2.229, 1.596], [7.389, 6.612, 1.404], [7.223, 6.798, 4.745], [8.207, 8.924, 10.524], [0.172, 2.391, 10.219], [9.862, 4.897, 9.023], [2.195, 3.456, 9.03], [10.402, 5.584, 6.723], [0.886, 7.156, 4.103], [8.607, 9.318, 5.685], [2.996, 2.846, 6.489], [10.78, 9.952, 3.092], [7.741, 0.372, 7.332], [2.537, 4.871, 5.283], [5.278, 4.77, 0.982], [5.048, 5.33, 5.006], [9.222, 0.492, 9.511]], "Si": [[0.906, 8.5, 9.142], [3.662, 5.309, 4.196], [4.781, 10.662, 9.413], [9.411, 10.081, 10.463], [7.794, 3.305, 6.819], [7.78, 9.599, 6.98], [7.342, 2.484, 3.862], [6.344, 5.901, 5.777], [5.259, 3.783, 2.213], [1.234, 10.119, 4.068], [8.739, 5.77, 1.436], [5.713, 0.68, 2.15], [10.711, 5.785, 10.075], [1.429, 3.332, 10.468], [9.623, 3.722, 2.399], [3.74, 8.204, 10.324]], "Zn": [[3.032, 10.293, 1.226], [0.058, 1.171, 8.803], [7.132, 8.753, 1.353], [4.259, 9.671, 4.146], [2.356, 1.253, 5.867], [4.211, 2.44, 10.681], [4.175, 6.622, 8.024], [6.075, 6.08, 10.726], [1.542, 1.937, 2.299]]}}, "run_times": ["melt and quench on the learned potential PET-MAD-S 1.6 (with VASP's single points, to correct its pressure), 6 runs (99 to 103 atoms): 8,252 to 9,213 s each on 4 vCPUs (AMD EPYC).", "r²SCAN+rVV10 relaxation in VASP, 6 runs (99 to 103 atoms): 925 to 3,848 s each on 16 vCPUs (AMD EPYC, Intel Xeon).", "r²SCAN response to a field in VASP, 4 runs (99 to 103 atoms): 797 to 1,898 s each on 16 vCPUs (AMD EPYC, Intel Xeon).", "r²SCAN+rVV10 force constants in VASP, 4 runs (99 to 103 atoms): 968 to 1,925 s each on 16 vCPUs (AMD EPYC, Intel Xeon).", "r²SCAN+rVV10 elastic constants in VASP, 6 runs (99 to 103 atoms): 1,960 to 4,923 s each on 16 vCPUs (AMD EPYC).", "HSE06 levels in VASP, 4 runs (99 to 103 atoms): 122 to 281 s each on 16 vCPUs (AMD EPYC, Intel Xeon).", "r²SCAN optical spectrum in VASP, 4 runs (99 to 103 atoms): 522 to 1,011 s each on 16 vCPUs (AMD EPYC, Intel Xeon).", "r²SCAN response to a field in VASP (again, by damped steps, as the Born charges had missed their sum rule), 2 runs (99 to 103 atoms): 1,211 to 1,803 s each on 16 vCPUs (Intel Xeon)."]}